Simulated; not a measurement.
{"formula": "WP2", "space_group": "Cmc2_1", "property": "Seebeck coefficient against doping and temperature", "of": {"carriers": "holes"}, "method": {"name": "Boltzmann equation at a constant relaxation time, on r²SCAN's bands with spin–orbit coupling", "program": "The DFT code and BoltzTraP2 26.3.1", "known_error": "In our tests on six undoped semimetals at 300 K, it had the wrong sign in four, and missed the measured coefficients by 9 to 177 μV/K. In later tests with the DFT code on ScAs and WSi₂, whose bands overlap by over 1 eV, it had the right signs, and missed their small coefficients by up to 7 μV/K. Our only test on a doped crystal whose bands overlap by over 0.1 eV in r²SCAN was Cu₃SbSe₄, which is really a semiconductor, and there it missed measured coefficients by up to 340 μV/K."}, "notes": ["BoltzTraP2 interpolated the bands from 624 k-points that symmetry leaves distinct, and misses further points near the edges by about 5 meV.", "Each mass is that of one parabolic band with as many holes and the same conductivity or Seebeck coefficient. Those are of the holes alone, and count the undoped crystal's own among them.", "The values without an axis are for grains of all orientations side by side.", "While one sign of carrier conducts, the coefficient depends on how the relaxation time changes with energy, and not on its length. The second set of values has scattering in proportion to the density of states, which in doped crystals missed measurements by more, nearly always falling short, and sometimes had the wrong sign. Among undoped semimetals it had the measured sign in CoSi, NbP, NbAs, TaAs and ScAs, but on r²SCAN's bands not in Fe₂VAl.", "Doping only moves the Fermi level in the static crystal's bands, which is crude at 10²¹ per cm³. Phonon drag and polarons are left out, and whether the crystal can be so doped or so heated isn't calculated.", "The remaining notes are on the crystal's structure and ground state.", "A real form can lie above another if it is made at high pressure or temperature. DFT can also misrank two forms, as r²SCAN puts rutile above anatase, and hcp Co above bcc."], "caution": "Some of these results are doubtful; see the notes after them.", "structure": {"cell": {"a": 3.184, "b": 11.17, "c": 4.99}, "sites": [["W", "4a", 0, 0.0934, 0], ["P", "4a", 0, 0.2994, 0.1986], ["P", "4a", 0, 0.4308, 0.8815]], "relaxed_in": "r²SCAN", "starting_structure": "a measured one from the Crystallography Open Database"}, "values": {"net_doping_per_cm3": [1e+18, 1e+19, 1e+20, 1e+21], "seebeck_coefficient_microvolt_per_K": {"300 K": [2, 2, 2, 1], "600 K": [1, 1, 2, 2], "900 K": [0, 0, 0, 4]}, "seebeck_coefficient_with_scattering_by_density_of_states_microvolt_per_K": {"300 K": [5, 5, 5, 1], "600 K": [-8, -8, -7, -3], "900 K": [-23, -23, -22, -12]}, "seebeck_coefficient_by_axis_microvolt_per_K": {"a": {"300 K": [4, 4, 4, 2], "600 K": [5, 5, 5, 4], "900 K": [3, 3, 3, 5]}, "b": {"300 K": [-11, -11, -11, -11], "600 K": [-21, -21, -21, -19], "900 K": [-27, -27, -27, -22]}, "c": {"300 K": [7, 7, 7, 5], "600 K": [12, 12, 12, 11], "900 K": [13, 13, 13, 16]}}, "conductivity_over_relaxation_time_1e18_per_ohm_m_s": {"300 K": [110, 110, 110, 110], "600 K": [110, 110, 110, 110], "900 K": [110, 110, 110, 110]}, "conductivity_over_relaxation_time_by_axis_1e18_per_ohm_m_s": {"a": {"300 K": [120, 120, 120, 120], "600 K": [120, 120, 120, 120], "900 K": [120, 120, 120, 120]}, "b": {"300 K": [81, 81, 80, 72], "600 K": [82, 82, 81, 73], "900 K": [83, 83, 82, 75]}, "c": {"300 K": [140, 140, 140, 150], "600 K": [140, 140, 140, 150], "900 K": [140, 140, 140, 150]}}, "undoped_seebeck_coefficient_microvolt_per_K": {"300 K": 2, "600 K": 1, "900 K": 0}, "undoped_seebeck_coefficient_with_scattering_by_density_of_states_microvolt_per_K": {"300 K": 5, "600 K": -8, "900 K": -23}, "undoped_seebeck_coefficient_by_axis_microvolt_per_K": {"a": {"300 K": 4, "600 K": 5, "900 K": 3}, "b": {"300 K": -11, "600 K": -21, "900 K": -27}, "c": {"300 K": 7, "600 K": 12, "900 K": 13}}, "undoped_conductivity_over_relaxation_time_1e18_per_ohm_m_s": {"300 K": 110, "600 K": 110, "900 K": 110}, "undoped_conductivity_over_relaxation_time_by_axis_1e18_per_ohm_m_s": {"a": {"300 K": 120, "600 K": 120, "900 K": 120}, "b": {"300 K": 81, "600 K": 82, "900 K": 83}, "c": {"300 K": 140, "600 K": 140, "900 K": 140}}, "undoped_carriers_of_each_sign_per_cm3": {"300 K": 1.4e+21, "600 K": 1.4e+21, "900 K": 1.5e+21}, "fermi_level_below_the_valence_band_top_eV": {"300 K": [0.2, 0.2, 0.21, 0.28], "600 K": [0.2, 0.2, 0.21, 0.28], "900 K": [0.19, 0.2, 0.2, 0.28]}, "conductivity_mass_in_electron_masses": {"300 K": [1.3, 1.3, 1.3, 1.3], "600 K": [1.3, 1.3, 1.3, 1.3], "900 K": [1.3, 1.3, 1.3, 1.3]}, "seebeck_mass_in_electron_masses": {"300 K": [1.9, 1.9, 1.8, 1.6], "600 K": [1.8, 1.8, 1.8, 1.7], "900 K": [1.8, 1.8, 1.8, 1.7]}, "highest_power_factor_over_relaxation_time_1e10_W_per_m_K2_s": {"300 K": 0.031, "600 K": 0.054, "900 K": 0.15}, "doping_at_that_power_factor_per_cm3": {"300 K": 1e+17, "600 K": 1e+21, "900 K": 1e+21}, "seebeck_coefficient_at_that_power_factor_microvolt_per_K": {"300 K": 2, "600 K": 2, "900 K": 4}, "overlap_of_these_bands_eV": 0.76}, "ground_state": {"method": "r²SCAN", "program": "dft", "energy_above_hull_meV_per_atom": 15, "magnetic_order": "none"}, "notes_on_the_results": {"notes": ["The undoped crystal's own electrons and holes change the coefficient by 10 μV/K or more up to 10²¹ per cm³ at 300 K, up to 10²¹ at 600 K and up to 10²¹ at 900 K, and the second set's often at heavier doping and lower temperature too. Those values hang on the overlap, and on giving electrons and holes the same relaxation time. r²SCAN can close a real gap. HSE06 gives these bands no gap.", "The bands have an overlap of 0.76 eV, against an overlap of 0.63 eV without spin–orbit coupling. A narrow gap or an overlap can change much with the method, and these results with it.", "Within 0.3 eV of their top, the valence bands have maxima at the zone-boundary point k = (0.5, 0.5, 0) (2 valleys). Here k is in the reciprocal axes of the conventional cell. Valleys with a barrier of under 15 meV between them count as one.", "If the real crystal has a gap, even HSE06 may leave it too narrow or closed, since the structure was relaxed without one, which can move the bonds that set it.", "The undoped values hang on the overlap, and the coefficient above all on the assumption that electrons and holes have the same relaxation time. At 600 K the two sets disagree even in its sign, so the bands alone don't settle it.", "The highest power factor is sought among the dopings of 10¹⁷ to 10²¹ per cm³ that give the coefficient the carriers' own sign, and leave the Fermi level within 0.5 eV of the overlap. At 300, 600 and 900 K it is still rising at one of those limits. At 300, 600 and 900 K its coefficient is under 100 μV/K in size, so the carriers' own conduction of heat would leave a poor thermoelectric.", "The remaining notes are on the crystal's structure and ground state.", "The crystal lies 15 meV per atom above another structure of this formula, one from our own calculations in space group P-6m2."]}, "run_times": {"this_property": ["r²SCAN+SOC single point with band energies, 3 runs (6 atoms, 648 k-points): from 18 s (bands at 99 k-points) to 28 s (bands at 295 k-points) on 16 vCPUs (AMD EPYC), summing to 71 s.", "BoltzTraP2, band interpolation and Boltzmann transport (6 atoms, 14 bands, 624 irreducible k-points): 18 s on 4 vCPUs (AMD EPYC).", "BoltzTraP2, band interpolation and search for valleys (6 atoms, 14 bands, 624 irreducible k-points): 9 s on 4 vCPUs (AMD EPYC).", "Together these used 21 vCPU-minutes."]}}